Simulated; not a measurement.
{"formula": "BiFeF6", "space_group": "R-3", "property": "electronic permittivity and Born charges", "method": {"name": "HSE06 perturbation theory, with the ions held, on the structure from r²SCAN+U (U = 2.5 eV on Fe), in its magnetic order and averaged over that order's domains", "program": "dft", "known_error": "In our tests of HSE06 on 15 magnetic insulators, beside four in which it gave no value or didn't finish, the electronic permittivity was typically 6% from the measured one, and no crystal's mean error was much over 10%, except in two compounds of Eu, whose values were 20 and 51% too high."}, "notes": ["The indices and the reflectance, at normal incidence, hold well below the gap and above the vibrations, and the polarisability is by Clausius and Mossotti's relation. A single permittivity is a mean over directions, and the single index and the reflectance follow from the mean electronic permittivity. The principal indices are listed lowest first, and the birefringence is their spread.", "Tensors have x along a and y in the plane of a and b, and a Born tensor is that of the atom at its site's listed position, with a row for each direction of the field.", "The structure's stability wasn't tested in HSE06.", "The values leave out spin–orbit coupling.", "The remaining notes are on the crystal's structure and ground state.", "In our tests on five chlorides and bromides, the gap in r²SCAN with a U was up to 1.5 eV too narrow. We have tested no fluoride, whose gap may be several eV too narrow.", "r²SCAN+U can choose the wrong magnetic order, or give one to a crystal that really has none."], "values": {"electronic_permittivity": 2.69, "refractive_index": 1.64, "principal_refractive_indices": [1.626, 1.626, 1.664], "birefringence": 0.038, "reflectance_below_the_gap": 0.059, "electronic_polarisability_Å3_per_formula_unit": 10.5, "electronic_permittivity_tensor": [[2.65, 0, 0], [0, 2.65, 0], [0, 0, 2.77]], "born_charges_e": [{"site": "Bi", "mean": 4.42, "tensor": [[4.33, -0.43, 0], [0.43, 4.33, 0], [0, 0, 4.6]]}, {"site": "Fe", "mean": 3.91, "tensor": [[3.75, 0.67, 0], [-0.67, 3.75, 0], [0, 0, 4.21]]}, {"site": "F", "mean": -1.39, "tensor": [[-1.71, -0.54, 0.96], [-0.47, -0.98, 0.53], [0.96, 0.51, -1.47]]}]}, "structure": {"cell": {"a": 5.344, "c": 14.754}, "sites": [["Bi", "3a", 0, 0, 0], ["Fe", "3b", 0, 0, 0.5], ["F", "18f", 0.0324, 0.3788, 0.2435]], "relaxed_in": "r²SCAN+U (U = 2.5 eV on Fe)", "starting_structure": "a calculated one, made by putting other elements into a structure from the Materials Project or the Crystallography Open Database and relaxing it with the learned potential PET-OMat"}, "ground_state": {"method": "r²SCAN+U", "program": "dft", "energy_above_hull_meV_per_atom": 54, "magnetic_order": "antiferromagnetic"}, "run_times": {"this_property": ["HSE06 single point (16 atoms, 12 k-points, spin-polarised): 25 s on 16 vCPUs (Intel Xeon).", "HSE06 DFPT permittivity and Born charges with their ground state (16 atoms, 12 k-points, further k-points of its own for the field's response, spin-polarised): 4.7 min on 16 vCPUs (Intel Xeon).", "Together these used 82 vCPU-minutes."]}}